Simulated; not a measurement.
{"formula": "Ta3N5", "space_group": "Cmcm", "property": "infrared spectrum", "method": {"name": "r²SCAN, from the harmonic vibrations at Γ and the Born charges", "program": "dft", "known_error": "In our tests of r²SCAN on 200 measured infrared and Raman lines of 41 crystals, half of the frequencies were within 1.6% and nine in ten within 7%, soft ones worst, but no intensity was compared with a measurement."}, "notes": ["By symmetry, the optical modes are 8Ag + 5B1g + 3B2g + 8B3g, seen in Raman spectra alone; 7B1u + 7B2u + 4B3u, seen in infrared spectra alone; and 3Au, seen in neither.", "The lines are at their harmonic, transverse frequencies. Stability away from Γ wasn't calculated. Only some are described one by one, mostly the strongest. Intensities are areas, averaged over directions and for a mole of the formula as it's written. A relative one has the largest as 100, and is null where symmetry forbids the line. Brackets give the direction of the field that is absorbed. Only the main shares of the kinetic energy are given. A line with no motion named may still stretch bonds.", "The values leave out spin–orbit coupling.", "The remaining notes are on the crystal's structure and ground state.", "The gap in r²SCAN is typically 20 to 30% too narrow, by our tests."], "values": {"infrared_active_lines": 18, "strongest_line_cm-1": 462, "its_intensity_km_per_mol": 8698, "total_intensity_km_per_mol": 24835, "highest_polar_longitudinal_frequency_cm-1": 954, "lines": [{"frequency_cm-1": 87, "symmetry": "Au", "relative_intensity": null, "raman_active": false, "kinetic_energy": "Ta 93%"}, {"frequency_cm-1": 271, "symmetry": "B1u (∥ c)", "relative_intensity": 33, "raman_active": false, "kinetic_energy": "N 86%", "motion": "stretches Ta–N"}, {"frequency_cm-1": 307, "symmetry": "B3u (∥ a)", "relative_intensity": 8, "raman_active": false, "kinetic_energy": "N 94%"}, {"frequency_cm-1": 319, "symmetry": "B2u (∥ b)", "relative_intensity": 47, "raman_active": false, "kinetic_energy": "N 91%", "motion": "stretches Ta–N"}, {"frequency_cm-1": 321, "symmetry": "B1u (∥ c)", "relative_intensity": 27, "raman_active": false, "kinetic_energy": "N 95%", "motion": "stretches Ta–N"}, {"frequency_cm-1": 400, "symmetry": "B2u (∥ b)", "relative_intensity": 15, "raman_active": false, "kinetic_energy": "N 95%"}, {"frequency_cm-1": 462, "symmetry": "B3u (∥ a)", "relative_intensity": 100, "raman_active": false, "kinetic_energy": "N 94%", "motion": "stretches Ta–N"}, {"frequency_cm-1": 515, "symmetry": "B2u (∥ b)", "relative_intensity": 12, "raman_active": false, "kinetic_energy": "N 98%", "motion": "stretches Ta–N"}, {"frequency_cm-1": 853, "symmetry": "B2u (∥ b)", "relative_intensity": 23, "raman_active": false, "kinetic_energy": "N 99%", "motion": "stretches Ta–N"}, {"frequency_cm-1": 897, "symmetry": "Ag", "relative_intensity": null, "raman_active": true, "kinetic_energy": "N 100%", "motion": "stretches Ta–N"}], "all_absorbing_lines_cm-1": [89, 120, 156, 183, 199, 271, 307, 319, 321, 400, 462, 515, 546, 587, 693, 694, 782, 853], "their_relative_intensities": [2, 0, 1, 0, 5, 33, 8, 47, 27, 15, 100, 12, 5, 1, 1, 1, 5, 23]}, "structure": {"cell": {"a": 3.873, "b": 10.261, "c": 10.296}, "sites": [["Ta", "4c", 0, 0.1968, 0.25], ["Ta", "8f", 0, 0.1333, 0.56], ["N", "4c", 0, 0.763, 0.25], ["N", "8f", 0, 0.047, 0.1188], ["N", "8f", 0, 0.3079, 0.0741]], "relaxed_in": "r²SCAN", "starting_structure": "a measured one from the Crystallography Open Database"}, "ground_state": {"method": "r²SCAN", "program": "dft", "energy_above_hull_meV_per_atom": 0, "magnetic_order": "none"}, "notes_on_the_results": {"notes": ["The Born charges, as means over directions and each element's atoms, are 7.04 for Ta and −4.22 for N."]}, "run_times": {"this_property": ["r²SCAN DFPT Γ-point phonons, permittivity and Born charges with their ground state (16 atoms, 80 k-points, 448-point k-mesh for the field's response in a reduced basis): 3.9 min on 16 vCPUs (AMD EPYC)."]}}